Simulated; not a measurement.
{"formula": "Rb3GaBi2", "space_group": "Ibam", "property": "electric field gradients and quadrupole couplings", "method": {"name": "r²SCAN+rVV10", "program": "dft", "known_error": "In our tests on 74 crystals, 83 quadrupole couplings of various elements lay typically 10% from the measured ones, and within 25% four times in five, though small ones can be far off."}, "notes": ["The gradients are for atoms at rest. Vzz is the tensor's principal value of largest size. A coupling is the size of eQVzz/h, for the isotope's tabulated quadrupole moment Q (Stone, IAEA, INDC(NDS)-0833, 2021, and for Bi arXiv:2503.19488). A site's number counts its element's sites in the structure's order. The gradients are calculated with harder PAW data than usual, which can change the gradients at elements other than Bi by about a tenth.", "Spin–orbit coupling is left out, which can move the gradients at and beside Bi. In our tests it moved some heavy elements' by next to nothing, and Bi's in Bi₂Se₃ by over half.", "The remaining notes are on the crystal's structure and ground state.", "Without spin–orbit coupling, the gap in r²SCAN+rVV10 of a compound of Pb, Bi or Po can be far wider than the real one, as it is in PbTe and Bi₂Te₃.", "With spin–orbit coupling a gap in r²SCAN+rVV10 is usually too narrow, so it needn't be nearer the real one than the gap without."], "structure": {"cell": {"a": 9.004, "b": 15.251, "c": 7.511}, "sites": [["Rb", "4a", 0, 0, 0.25], ["Rb", "8j", 0.1938, 0.3278, 0], ["Ga", "4b", 0.5, 0, 0.25], ["Bi", "8j", 0.1803, 0.5906, 0]], "relaxed_in": "r²SCAN+rVV10", "starting_structure": "a calculated one, made by putting other elements into a structure from the Materials Project or the Crystallography Open Database and relaxing it with the learned potential PET-OMat"}, "values": {"sites": {"Rb1": {"Vzz_1e21_V_per_m2": -6.63, "asymmetry": 0.44, "isotope": "87Rb", "quadrupole_coupling_size_MHz": 21.4, "highest_NQR_line_MHz": 11.0}, "Rb2": {"Vzz_1e21_V_per_m2": -5.09, "asymmetry": 0.38, "isotope": "87Rb", "quadrupole_coupling_size_MHz": 16.4, "highest_NQR_line_MHz": 8.41}, "Ga": {"Vzz_1e21_V_per_m2": 0.71, "asymmetry": 0.24, "isotope": "69Ga", "quadrupole_coupling_size_MHz": 2.92, "highest_NQR_line_MHz": 1.47}, "Bi": {"Vzz_1e21_V_per_m2": -58.5, "asymmetry": 0.36, "Vzz_axis": "at 90° to its shortest bond (to Ga)", "isotope": "209Bi", "quadrupole_coupling_size_MHz": 597, "highest_NQR_line_MHz": 98.5}}}, "ground_state": {"method": "r²SCAN+rVV10", "program": "dft", "energy_above_hull_meV_per_atom": 30, "magnetic_order": "none"}, "notes_on_the_results": {"notes": ["By Löwdin's projections, Bi's p orbital along the axis of Vzz holds 1.64 electrons, and the two across it 1.22 each on average. These counts move charge from anions to cations, so they compare only between sites with like neighbours, and to about 0.03 electron. In our tests such counts followed large changes of a gradient, but not always those of about 10%.", "The remaining notes are on the crystal's structure and ground state.", "Spin–orbit coupling takes the ground state's density of states at the Fermi level from 0.00 to 0.08 per eV per atom."]}, "run_times": {"this_property": ["r²SCAN+rVV10 single point with electric field gradients (12 atoms, 75 k-points, 800 eV cutoff): 63 s on 16 vCPUs (Intel Xeon).", "r²SCAN+rVV10 single point (12 atoms, 75 k-points): 53 s on 4 vCPUs (Intel Xeon).", "Together these used 20 vCPU-minutes."]}}